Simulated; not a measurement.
{"formula": "ZrCo2Sn2", "space_group": "Pmmn", "property": "magnetic moments under pressure", "method": {"name": "r²SCAN, from cells of slightly less and more volume with the shape and atoms relaxed, at 0 K", "program": "dft", "known_error": "In our tests of r²SCAN on three strongly magnetic metals, the net moment's fall with pressure was within 12% of the measured one in two of them, but three times too small in YFe₂, and in 29 crystals whose d ln m/d ln V was 1 or more, another meta-GGA found no magnetic order in half, and typically differed by a factor of two in the rest."}, "notes": ["The values leave out spin–orbit coupling.", "The remaining notes are on the crystal's structure and ground state.", "r²SCAN puts the magnetic metals Cr, Fe and Co too low in energy beside many of their compounds, so one that has been made can seem unstable, most of all where that element is among its competing phases. r²SCAN puts grey tin, the reference for Sn, about 0.1 eV per atom too far below white tin, the metal (against the real difference in Mehl et al., arXiv:2010.07168). So a metal's formation energy can be about 0.1 eV too high for each Sn atom, as our fit to measured intermetallics also finds, with a wide scatter. That changes its energy above the hull only where elemental Sn is a competing phase.", "r²SCAN can give a metal moments that are too large, or that the real one lacks, and can choose the wrong order."], "caution": "The crystal's structure or ground state is in some doubt; see the notes after the results.", "values": {"log_moment_slope_with_log_volume": 3.27, "hydrostatic_bulk_modulus_GPa": 125}, "structure": {"origin_choice": 2, "cell": {"a": 4.312, "b": 4.394, "c": 9.338}, "sites": [["Zr", "2a", 0.25, 0.25, 0.172], ["Co", "2b", 0.25, 0.75, 0.3292], ["Co", "2b", 0.25, 0.75, 0.9988], ["Sn", "2a", 0.25, 0.25, 0.4963], ["Sn", "2a", 0.25, 0.25, 0.8313]], "relaxed_in": "r²SCAN", "starting_structure": "a calculated one from the Alexandria database"}, "ground_state": {"method": "r²SCAN", "program": "dft", "energy_above_hull_meV_per_atom": 84, "magnetic_order": "antiferromagnetic", "kind_of_order_is_decided_in_this_method": false}, "notes_on_the_results": {"notes": ["With 2% less and more volume (steps of 0.02 in ln V), and the shape and atoms relaxed, in the same magnetic order, the pressure changes by +2.64 and −2.36 GPa, which is a bulk modulus of 125 GPa. Each 1% of volume changes a by 0.30%, b by 0.34% and c by 0.36%.", "The integral of the spin density's size, which is 0.38 μB per atom, changes by −5.95% when squeezed and by +7.12% when stretched, so d ln m/d ln V is 3.27.", "The remaining notes are on the crystal's structure and ground state.", "The magnetic order is undecided, since the lowest states are too close to rank with confidence."]}, "run_times": {"this_property": ["r²SCAN relaxation in a fixed cell, 8 runs (20 atoms, 252 k-points, spin-polarised): from 59 s (2 steps) to 2.4 min (4 steps) on 16 vCPUs (Intel Xeon), summing to 14 min."]}}